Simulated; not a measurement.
{"formula": "In12Sn3Sb", "space_group": "P4/mmm", "property": "relaxed structure and formation energy", "method": {"name": "r²SCAN", "program": "dft", "known_error": "On alloys and other crystals with few anions or none in our tests, it missed measured formation enthalpies by 0.05 eV per atom and volumes by 1.5% on average. Its competing phases and elements may have used any of our builds. Put on one zero, their energies agreed within 0.13 meV per atom in nine of ten, but about one magnetic run in fifty ended in another state."}, "notes": ["The hull is built from a list of measured and predicted phases of these elements, in the same method. Most of those were relaxed by a learned potential and then loosely by DFT, which in a few left the potential's cell as it was.", "The states at the Fermi level are averaged over about 0.1 eV.", "A label such as In1 counts that element's sites, in the structure's order.", "The formation energy is relative to tetragonal In, grey Sn and rhombohedral Sb.", "Our list of phases has no other structure of this formula, so none was compared.", "r²SCAN puts grey tin, the reference for Sn, about 0.1 eV per atom too far below white tin, the metal (against the real difference in Mehl et al., arXiv:2010.07168). So a metal's formation energy can be about 0.1 eV too high for each Sn atom, as our fit to measured intermetallics also finds, with a wide scatter. That changes its energy above the hull only where elemental Sn is a competing phase."], "caution": "Some of these results are doubtful; see the notes after them.", "structure": {"cell": {"a": 4.437, "c": 21.874}, "sites": [["In", "1a", 0, 0, 0], ["In", "1b", 0, 0, 0.5], ["In", "2g", 0, 0, 0.2382], ["In", "4i", 0, 0.5, 0.1227], ["In", "4i", 0, 0.5, 0.3723], ["Sn", "1c", 0.5, 0.5, 0], ["Sn", "2h", 0.5, 0.5, 0.2567], ["Sb", "1d", 0.5, 0.5, 0.5]], "relaxed_in": "r²SCAN", "before_relaxation": {"source": "a calculated one from the Alexandria database", "space_group": "P4/mmm", "cell": {"a": 5.08, "c": 16.941}, "sites": [["In", "1a", 0, 0, 0], ["In", "1b", 0, 0, 0.5], ["In", "2g", 0, 0, 0.2513], ["In", "4i", 0, 0.5, 0.1251], ["In", "4i", 0, 0.5, 0.3743], ["Sn", "1c", 0.5, 0.5, 0], ["Sn", "2h", 0.5, 0.5, 0.2474], ["Sb", "1d", 0.5, 0.5, 0.5]]}}, "values": {"formation_energy_eV_per_atom": 0.056, "energy_above_hull_meV_per_atom": 101, "cohesive_energy_eV_per_atom": 2.51, "band_gap_eV": 0.0, "states_at_fermi_level_per_eV_per_atom": 0.45, "unenhanced_sommerfeld_coefficient_mJ_per_K2_per_mol_of_atoms": 1.06, "density_g_per_cm3": 7.16, "volume_Å3_per_atom": 26.91, "magnetic_order": "none", "formation_energy_with_spin_orbit_eV_per_atom": 0.057, "band_gap_with_spin_orbit_eV": 0.0, "states_at_fermi_level_with_spin_orbit_per_eV_per_atom": 0.45, "dimensions_of_bonding": 3, "is_polar": false, "nearest_neighbours_Å": {"In–In": 3.14, "In–Sb": 3.14, "In–Sn": 3.14}, "neighbours": {"In1": "4 Sn at 3.14 Å and 8 In at 3.48 Å [cuboctahedron]", "In2": "4 Sb at 3.14 Å and 8 In at 3.57 Å [distorted cuboctahedron]", "In3": "4 Sn at 3.16 Å and 8 In (4 at 3.36 and 4 at 3.68 Å) [distorted cuboctahedron]", "In4": "8 In (4 at 3.14, 2 at 3.36 and 2 at 3.48 Å) and 4 Sn (2 at 3.48 and 2 at 3.68 Å) [distorted cuboctahedron]", "In5": "8 In (4 at 3.14, 2 at 3.57 and 2 at 3.68 Å), 2 Sn at 3.36 Å and 2 Sb at 3.57 Å [distorted cuboctahedron]", "Sn1": "12 In (4 at 3.14 and 8 at 3.48 Å) [cuboctahedron]", "Sn2": "12 In (4 at 3.16, 4 at 3.36 and 4 at 3.68 Å) [distorted cuboctahedron]", "Sb": "12 In (4 at 3.14 and 8 at 3.57 Å) [distorted cuboctahedron]"}, "lowest_mixture_of_other_formulas": [{"formula": "In", "space_group": "Cmce", "share_of_atoms": 0.688, "formation_energy_eV_per_atom": -0.019, "lies_below_the_elements_reference": true, "structure_is_by_analogy": true}, {"formula": "Sn", "share_of_atoms": 0.188}, {"formula": "InSb", "space_group": "F-43m", "share_of_atoms": 0.125, "formation_energy_eV_per_atom": -0.249, "structure_is_from": "the Materials Project"}], "energy_above_that_mixture_meV_per_atom": 101}, "notes_on_the_results": {"notes": ["DFT reaches this structure both by itself and after a learned potential has taken the relaxation's first steps. No distortion of lower symmetry was looked for, except any that an order of spins or orbitals brings, so the crystal may be unstable against one.", "The values with spin–orbit coupling rest on a further run, with no atom moved. All the others leave it out. The coupling's change in the states at the Fermi level is only rough, above all near a band's edge, since its tetrahedra aren't corrected for the bands' curvature.", "The crystal's relaxation moved far from the starting structure.", "No moments survive from a start with parallel spins."]}, "run_times": {"relaxation_and_ground_state": ["The learned potential PET-MAD, first guess at the structure, which DFT may not use (16 atoms): 20 s on 4 vCPUs (Intel Xeon).", "r²SCAN single point, 4 runs (16 atoms): from 21 s (72 k-points, light settings) to 37 s (32 k-points, spin-polarised) on 4 vCPUs (Intel Xeon), summing to 2.0 min.", "r²SCAN relaxation, 3 runs (16 atoms): from 11 s (98 k-points, 8 steps) to 44 s (512 k-points, 12 steps) on 16 vCPUs (AMD EPYC), summing to 75 s.", "r²SCAN relaxation, 2 runs (16 atoms, 32 k-points): 27 s (3 steps) and 49 s (10 steps) on 4 vCPUs (Intel Xeon).", "r²SCAN single point with band energies (16 atoms, 100 k-points, bands at 75 k-points): 10 s on 16 vCPUs (AMD EPYC).", "r²SCAN single point with density of states (16 atoms, 50 k-points, 400-point k-mesh for the density of states): 8 s on 16 vCPUs (AMD EPYC).", "r²SCAN+SOC single point with density of states (16 atoms, 50 k-points, 400-point k-mesh for the density of states): 1.8 min on 16 vCPUs (Intel Xeon).", "Together these used 68 vCPU-minutes."]}}